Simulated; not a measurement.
{"formula": "Cu2FeZr3S8", "space_group": "R-3m", "property": "magnetocrystalline anisotropy and orbital moments", "method": {"name": "r²SCAN with spin–orbit coupling, by second variation with a local stand-in for r²SCAN's exchange–correlation kernel in the spins' response", "program": "dft", "known_error": "On insulators with first-row d³ or high-spin d⁵ ions in our tests, it missed the measured anisotropy by up to 0.35 meV per magnetic atom."}, "notes": ["These values belong to the calculated collinear order, which may well not be the real one, and another order would have others.", "In the calculated order, spins are opposed in all of the Fe–Fe pairs at 7.26 Å and in none at 7.36 Å. The real crystal's pattern can be another.", "Orbital moments are means over a site's atoms, within atomic spheres, in second variation, and positive where parallel to the atom's spin.", "None of the insulators with first-row d³ or high-spin d⁵ ions that we set against measurement had a measured anisotropy over 0.3 meV per magnetic atom. Where the calculated one was larger, PBE and r²SCAN have differed by as much as a factor of two or three.", "The finest k-mesh has 864 points, with 292 empty bands and a smearing of 0.1 eV.", "The anisotropy is for 0 K, and includes the dipolar energy. We haven't tested the orbital moments against measurements.", "An element's sites are numbered as they come in the structure.", "The remaining notes are on the crystal's structure and ground state.", "r²SCAN's large moments can open a gap in a chalcogenide or pnictide of Fe, Co or Ni that is really a metal, as FeSe is, though a real gap may also be over twice as wide.", "r²SCAN can choose the wrong magnetic order, or give one to a crystal that really has none."], "values": {"anisotropy_constant_MJ_per_m3": -0.48, "anisotropy_energy_meV_per_magnetic_atom": -0.83, "easy_plane_at_right_angles_to": "c", "direction_is_clear_of_the_known_error": true, "orbital_moments_μB": {"spins along c": {"Fe": 0.017}, "spins along a": {"Fe": 0.053}}}, "structure": {"cell": {"a": 7.365, "c": 17.657}, "sites": [["Cu", "6c", 0, 0, 0.3803], ["Fe", "3a", 0, 0, 0], ["Zr", "9d", 0.5, 0, 0.5], ["S", "6c", 0, 0, 0.2496], ["S", "18h", 0.1612, 0.8388, 0.0829]], "relaxed_in": "r²SCAN", "starting_structure": "a calculated one from the Materials Project"}, "ground_state": {"method": "r²SCAN", "program": "dft", "energy_above_hull_meV_per_atom": 14, "magnetic_order": "antiferromagnetic"}, "notes_on_the_results": {"notes": ["Spin–orbit coupling is added to the collinear state by second variation. In r²SCAN the spin moments within atomic spheres are Fe ±3.48, S2 ±0.04 μB.", "The spins lie in the plane at right angles to c. Along c they cost 0.83 meV per magnetic atom more, so K = −0.48 MJ/m³, to within about 0.01 from the k-points and their smearing.", "In meV per magnetic atom, the energy along a less that along c is made of −0.81 from spin–orbit coupling in second variation and −0.02 from the dipolar fields of every atom's moment, an anion's too (without a sample's shape). Half the change in each element's spin–orbit energy is Cu −0.03, Fe −0.80, Zr −0.02, S +0.05. That splits what two elements cause together equally between them, and would add up to the first part if second order were exact."]}, "run_times": {"this_property": ["r²SCAN single point with force-theorem magnetic anisotropy, 2 runs (28 atoms, 108 k-points, spin-polarised): 1.8 min and 8.4 min (864-point k-mesh for the non-self-consistent bands) on 16 vCPUs (AMD EPYC).", "pymatgen, Ewald sums of magnetic dipoles: 2 s on 4 vCPUs (AMD EPYC).", "Together these used 2.7 vCPU-hours."]}}